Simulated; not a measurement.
{"formula": "Co2BeGe", "space_group": "Fm-3m", "property": "relaxed structure and formation energy", "method": {"name": "r²SCAN", "program": "dft", "known_error": "On magnetic metals in our tests, it missed measured formation enthalpies by 0.08 eV per atom and volumes by 2% on average. Its competing phases and elements may have used any of our builds. Put on one zero, their energies agreed within 0.13 meV per atom in nine of ten, but about one magnetic run in fifty ended in another state."}, "notes": ["A learned potential took the relaxation's first steps, and DFT finished it. No distortion of lower symmetry was looked for, except any that an order of spins or orbitals brings, so the crystal may be unstable against one.", "The hull is built from a list of measured and predicted phases of these elements, in the same method. Most of those were relaxed by a learned potential and then loosely by DFT, which in a few left the potential's cell as it was.", "In our tests the cohesive energies of 22 transition metals missed by 0.4 eV per atom on average, and a compound carries its elements' errors in proportion.", "The states at the Fermi level are averaged over about 0.1 eV.", "The formation energy is relative to ferromagnetic fcc Co (lower in r²SCAN than its usual form), hcp Be and diamond Ge.", "The relaxed crystal is itself among the listed phases, one from the Materials Project.", "r²SCAN puts the magnetic metals Cr, Fe and Co too low in energy beside many of their compounds, so one that has been made can seem unstable, most of all where that element is among its competing phases. In our tests, the formation energies of CoSb, Co₂P, Zr₂Co, HfCo₂, FeGe, FeSi and Cr₃Si lay about 0.1 to 0.2 eV per atom above measured ones, but those of Pt's alloys with Cr or Fe (CrPt₃, FePt, FePt₃ and Fe₃Pt) lay about as far below.", "r²SCAN can give a metal moments that are too large, or that the real one lacks, and can choose the wrong order."], "caution": "Some of these results are doubtful; see the notes after them.", "structure": {"cell": {"a": 5.453}, "sites": [["Co", "8c", 0.25, 0.25, 0.25], ["Be", "4a", 0, 0, 0], ["Ge", "4b", 0.5, 0.5, 0.5]], "relaxed_in": "r²SCAN", "before_relaxation": {"source": "a calculated one from the Materials Project", "space_group": "Fm-3m", "cell": {"a": 5.438}, "sites": [["Co", "8c", 0.25, 0.25, 0.25], ["Be", "4a", 0, 0, 0], ["Ge", "4b", 0.5, 0.5, 0.5]]}}, "values": {"formation_energy_eV_per_atom": -0.184, "energy_above_hull_meV_per_atom": 0, "cohesive_energy_eV_per_atom": 4.47, "band_gap_eV": 0.0, "states_at_fermi_level_per_eV_per_atom": 0.29, "unenhanced_sommerfeld_coefficient_mJ_per_K2_per_mol_of_atoms": 0.68, "density_g_per_cm3": 8.17, "volume_Å3_per_atom": 10.13, "magnetic_order": "antiferromagnetic", "kind_of_order_is_decided_in_this_method": true, "net_moment_μB_per_formula_unit": 0.0, "dimensions_of_bonding": 3, "is_polar": false, "nearest_neighbours_Å": {"Co–Be": 2.36, "Co–Ge": 2.36}, "neighbours": {"Co": "4 Be at 2.36 Å, 4 Ge at 2.36 Å and 6 Co at 2.73 Å", "Be": "8 Co at 2.36 Å and 6 Ge at 2.73 Å", "Ge": "8 Co at 2.36 Å and 6 Be at 2.73 Å"}, "shortest_distances_of_other_pairs_Å": {"Be–Be": 3.86, "Ge–Ge": 3.86}, "lowest_mixture_of_other_formulas": [{"formula": "Co3Be2Ge", "space_group": "P-3m1", "share_of_atoms": 0.75, "formation_energy_eV_per_atom": -0.208, "structure_is_by_analogy": true}, {"formula": "CoGe", "space_group": "Pnma", "share_of_atoms": 0.25, "formation_energy_eV_per_atom": -0.104, "structure_is_by_analogy": true}], "energy_above_that_mixture_meV_per_atom": -2}, "notes_on_the_results": {"notes": ["Learned potentials relaxed some other structures of this formula and put them higher, and DFT didn't calculate them. The nearest is in space group P4/mmm, and is estimated to lie about 100 meV per atom higher.", "In its magnetic order, a distortion strains the crystal by up to 1.3%, which is averaged out in the structure that is given.", "Its electrons could fill whole bands, but these overlap the next by at least 1.19 eV."]}, "run_times": {"relaxation_and_ground_state": ["The learned potential PET-OMat, first guess at the structure, which DFT may not use (4 atoms): 9 s on 4 vCPUs (Intel Xeon).", "r²SCAN single point, 12 runs: from 5 s (4 atoms, 6×6×6 k-mesh, spin-polarised) to 50 s (8 atoms, 1,134 k-points, spin-polarised) on 4 vCPUs (Intel Xeon), summing to 2.8 min.", "r²SCAN relaxation (4 atoms, 1,024 k-points, spin-polarised, 5 steps): 8 s on 4 vCPUs (Intel Xeon).", "r²SCAN relaxation, 3 runs (spin-polarised): from 9 s (4 atoms, 17×17×17 k-mesh, 4 steps) to 12 s (8 atoms, 490 k-points, 6 steps) on 16 vCPUs (Intel Xeon), summing to 31 s.", "r²SCAN single point with band energies (8 atoms, 1,134 k-points, bands at 258 k-points, spin-polarised): 12 s on 16 vCPUs (Intel Xeon).", "Together these used 24 vCPU-minutes."]}}